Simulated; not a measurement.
{"formula": "PrScO3", "space_group": "Pnma", "property": "the band gap in the modified Becke–Johnson potential, a semilocal stand-in for a hybrid", "method": {"name": "the mBJ potential, starting from the crystal as relaxed in r²SCAN", "program": "VASP 6.6.1", "run_in": "mBJ", "in_general": "Tran and Blaha's potential (2009) is made for gaps. It is self-consistent on the ground state's structure and magnetic order, without spin–orbit coupling. In our tests against measured gaps, it erred by 0.2 eV without bias for 29 common s–p semiconductors, where r²SCAN was 0.55 too low. mBJ averaged 0.7 too low for wide-gap insulators, 0.4 for empty d shells and 1.3 for copper(I). Open d shells can be far off. VASP gives the potential and its levels, and our own scripts find the band edges.", "caveats": ["The authors of mBJ fitted its two parameters to the measured band gaps of 23 solids, and this crystal may have been among them.", "Our PAW files hold the 4f electrons of Pr in the core, as those of a trivalent ion, so its 4f moments and levels are left out unless a method treats that shell by name."]}, "structure": {"cell": {"a": 5.812, "b": 8.054, "c": 5.618}, "sites": [["Pr", "4c", 0.0536, 0.25, 0.4855], ["Sc", "4a", 0, 0, 0], ["O", "4c", 0.4638, 0.25, 0.603], ["O", "8d", 0.2023, 0.5548, 0.7017]], "relaxed_in": "r²SCAN", "starting_structure": "a measured one from the Crystallography Open Database"}, "values": {"band_gap_in_mBJ_in_eV": 5.31, "excess_of_the_least_direct_gap_over_the_band_gap_in_mBJ_in_eV": 0}, "notes_on_the_results": {"notes": ["Band gap in mBJ, by VASP, on the structure that r²SCAN gave: 5.31 eV, direct, at Γ.", "The potential's strength c, which follows from the cell's mean of |∇ρ|/ρ, is 1.39. Becke and Johnson's own potential has c = 1.", "Band gap in r²SCAN itself, by our DFT code in the ground state: 4.88 eV, direct, at Γ."]}, "run_times": {"this_calculation": ["VASP, mBJ ground state and band-edge search (20 atoms, 36 k-points): 7.8 min on 16 vCPUs (Intel Xeon)."]}}